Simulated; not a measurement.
{"formula": "Am4O3Br4", "space_group": "Pmm2", "property": "Bader charges", "method": {"name": "r²SCAN+rVV10, with Bader's analysis of the density", "program": "our DFT code", "known_error": "In our tests on over 100 crystals, our DFT code's and VASP's mean charges of an element differed by 0.01 e in the median, and by about 0.3 e at most, in perchlorates, where our DFT code's match a calculation with all the electrons."}, "notes": ["Sites are numbered by element in the order of the structure's list, and are given only where an element's atoms differ by 0.05 e or more.", "A Bader charge is not an oxidation state: in a salt it's usually smaller, and in an alloy it also counts how the atoms share the space.", "Our own script averages the atoms' charges, and gives any maximum of the density on a bond between two like atoms of a non-metal or metalloid to those atoms.", "Electrons between the atoms, as in an electride, count as an atom's unless the density has a maximum there.", "The values leave out spin–orbit coupling.", "The remaining notes are on the crystal's structure and ground state.", "Nearly all the compounds of Am from which the hull is built are copies of like elements' compounds, so a missing competing phase is likelier than usual.", "A partly filled 5f shell has several states in r²SCAN, and a calculation can end in one that is up to 0.1 eV per atom above the lowest, with another gap and another ranking of the magnetic orders. In our tests, r²SCAN's volumes for metals with moments on americium ran from 4 to 15% too large. In our tests against measurement, r²SCAN bound trivalent americium too weakly, by about 0.8 eV for each Am atom, and tetravalent by 0.4. So it can make americium divalent where it really isn't.", "The ground state's moments on americium are the spins alone, without the orbital moments that spin–orbit coupling brings. In trivalent americium, the usual kind, the orbital moment cancels the spin, so americium may really have no moment.", "DFT can miss strong correlation in the 5f bands of americium, so the real states at the Fermi level may be quite different.", "Without a U, r²SCAN+rVV10 can turn an insulating oxide or halide with moments into a metal.", "r²SCAN+rVV10 can give a metal moments that are too large, or that the real one lacks, and can choose the wrong order."], "caution": "The crystal's structure or ground state is in some doubt; see the notes after the results.", "values": {"mean_charges_e": {"Am": 1.73, "O": -1.33, "Br": -0.73}, "charges_of_unlike_sites_e": {"Am1": 1.85, "Am2": 1.58, "Am3": 1.74}, "mean_basin_volumes_Å3": {"Am": 20.9, "O": 12.8, "Br": 30.9}}, "structure": {"cell": {"a": 3.91, "b": 7.8, "c": 8.052}, "sites": [["Am", "1a", 0, 0, 0], ["Am", "1b", 0, 0.5, 0.0439], ["Am", "2h", 0.5, 0.2478, 0.6949], ["O", "1c", 0.5, 0, 0.8452], ["O", "2g", 0, 0.2777, 0.8563], ["Br", "1a", 0, 0, 0.5039], ["Br", "1b", 0, 0.5, 0.5023], ["Br", "2h", 0.5, 0.2478, 0.2002]], "relaxed_in": "r²SCAN+rVV10", "starting_structure": "a guess, made by putting other elements into another crystal's structure, with its cell estimated from like compounds, by learned potentials and a fit to DFT's volumes"}, "ground_state": {"method": "r²SCAN+rVV10", "program": "our DFT code", "energy_above_hull_meV_per_atom": 13, "magnetic_order": "ferromagnetic", "kind_of_order_is_decided_in_this_method": false}, "notes_on_the_results": {"notes": ["The remaining notes are on the crystal's structure and ground state.", "The magnetic order is undecided, since the lowest states are too close to rank with confidence.", "Spin–orbit coupling takes the ground state's density of states at the Fermi level from 0.63 to 0.92 per eV per atom. So large a change may come from a sharp peak, and is then unreliable."]}, "run_times": {"this_property": ["Our DFT code, r²SCAN+rVV10 single point with Bader charges (11 atoms, 400 k-points, spin-polarised): 3.1 min on 16 vCPUs (Intel Xeon)."]}}